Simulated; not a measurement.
{"formula": "Y6Si2AsS3", "space_group": "C2/m", "property": "Bader charges", "method": {"name": "r²SCAN, with Bader's analysis of the density", "program": "our DFT code", "known_error": "In our tests on over 100 crystals, our DFT code's and VASP's mean charges of an element differed by 0.01 e in the median, and by about 0.3 e at most, in perchlorates, where our DFT code's match a calculation with all the electrons."}, "notes": ["A Bader charge is not an oxidation state: in a salt it's usually smaller, and in an alloy it also counts how the atoms share the space.", "Our own script averages the atoms' charges, and gives any maximum of the density on a bond between two like atoms of a non-metal or metalloid to those atoms.", "Electrons between the atoms, as in an electride, count as an atom's unless the density has a maximum there."], "values": {"mean_charges_e": {"Y": 1.78, "Si": -2.08, "As": -1.88, "S": -1.55}, "mean_basin_volumes_Å3": {"Y": 15.7, "Si": 33.0, "As": 32.4, "S": 29.1}}, "structure": {"cell": {"a": 17.61, "b": 4.037, "c": 8.076, "beta": 103.03}, "sites": [["Y", "4i", 0.167, 0, 0.0885], ["Y", "4i", 0.1678, 0, 0.5814], ["Y", "4i", 0.497, 0, 0.7491], ["Si", "4i", 0.3335, 0, 0.6669], ["As", "2a", 0, 0, 0], ["S", "2c", 0, 0, 0.5], ["S", "4i", 0.3349, 0, 0.1656]], "relaxed_in": "r²SCAN", "starting_structure": "a calculated one from the Alexandria database"}, "ground_state": {"method": "r²SCAN", "program": "our DFT code", "energy_above_hull_meV_per_atom": 24, "magnetic_order": "none"}, "run_times": {"this_property": ["Our DFT code, r²SCAN single point with Bader charges (12 atoms, 288 k-points): 14 s on 16 vCPUs (AMD EPYC)."]}}